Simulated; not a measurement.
{"formula": "Co2N", "space_group": "Cmmm", "property": "optical response and colour of a metal", "method": {"name": "r²SCAN", "program": "dft", "known_error": "In our tests on 21 metals, its reflectance near 633 nm missed the measured one by 4 percentage points in the median, but by 19 to 28 in copper, TiN and AuAl₂, and in an earlier test by 38 in VN."}, "notes": ["The spectrum is that of independent particles, without local fields or spin–orbit coupling. The free electrons' damping isn't calculated, but taken as 0.1 eV. The transitions between bands are smeared by 0.1 eV, and their lifetimes, which would smooth peaks and dips, are left out.", "A reflectance is a flat surface's at normal incidence, and the colour is that of its mirror reflection in daylight. They and ε are means over polarisations. The film is free-standing and has that mean ε, and the sunlight is AM1.5G. The sphere is far smaller than the wavelength, and a value for a range is a mean over photon energy.", "These are the figures of the magnetic order that is given, and can change much with that order. The plasma energy and colour can be far off if the moments are false.", "The remaining notes are on the crystal's structure and ground state.", "A real form can lie above another if it is made at high pressure or temperature. DFT can also misrank two forms, as r²SCAN puts rutile above anatase, and hcp Co above bcc.", "r²SCAN can give a metal moments that are too large, or that the real one lacks, and can choose the wrong order.", "r²SCAN puts the magnetic metals Cr, Fe and Co too low in energy beside many of their compounds, so this crystal's energy above the hull may be too high."], "caution": "Some of these results are doubtful; see the notes after them.", "values": {"unscreened_plasma_energy_of_free_electrons_eV": null, "polarisation_of_plasmon_and_onset": "none, as they are those of the mean ε", "lowest_plasmon_eV": null, "interband_onset_eV": null, "reflectance_percent": {"450 nm": 57, "550 nm": 59, "633 nm": 61, "650 nm": 60}, "permittivity_at_633_nm": {"ε1": -1.4, "ε2": 30}, "interband_ε2": {"0.5 eV": 59, "0.75 eV": 50, "1 eV": 41, "1.25 eV": 41, "1.5 eV": 38, "2 eV": 29, "3 eV": 15, "5 eV": 7.8}, "plasmonic_quality_−ε1/ε2_at_633_nm": 0.05, "colour_CIELAB": {"L*": 81, "a*": 1, "b*": 2, "C*": 2}, "sunlight_absorbed_by_an_opaque_piece_percent": 40, "daylight_through_a_10_nm_film_percent": 18, "width_of_hyperbolic_range_eV": 0.0, "absorption_of_a_small_sphere_in_water_um2_per_um3": {"400 to 700 nm": 13, "700 to 1350 nm": 3.2}, "mean_interband_ε2_from_800_to_2500_nm": 45}, "structure": {"cell": {"a": 6.13, "b": 6.546, "c": 2.795}, "sites": [["Co", "4g", 0.2942, 0, 0], ["Co", "4j", 0, 0.2135, 0.5], ["N", "2a", 0, 0, 0], ["N", "2c", 0.5, 0, 0.5]], "relaxed_in": "r²SCAN", "starting_structure": "a calculated one from the Open Quantum Materials Database"}, "ground_state": {"method": "r²SCAN", "program": "dft", "energy_above_hull_meV_per_atom": 204, "magnetic_order": "antiferromagnetic"}, "notes_on_the_results": {"notes": ["In this method it is a semimetal, whose few free carriers depend on how the Fermi level is smeared. Their plasma energy comes out about 0.9 eV (1.0 along a, 0.9 along b and 0.7 along c), which is too rough to count as a value, and the plasmon gets none either.", "Up to 8 eV, the mean ε₂ of the transitions between bands has a local peak of 8.6 at 5.2 eV. It is already over 1 at 0.3 eV, the lowest energy that is looked at, so no onset is given.", "At 633 nm, by axis, ε is −3.5 + 22i along a, −2.5 + 37i along b and 1.8 + 30i along c. Depending on the polarisation, it reflects 58% along a, 64% along b and 59% along c, a contrast of 6 points.", "Between 0.5 and 5 eV, a small sphere of it in water absorbs with its most prominent peak at 4.72 eV, where its cross-section for each volume is 73 μm² per μm³ and ε is −3.3 + 5.5i for the polarisation that absorbs most. The sphere's plasmon needs ε₁ near −3.5 and a small ε₂.", "From 1.23 eV to 2.28 eV, ε₁ is negative for one polarisation and positive for another, and that is the widest of several such stretches. But to count as hyperbolic it has to be larger in size than ε₂ in both, and no such range is 0.05 eV wide. Within that stretch it comes nearest at 1.52 eV, where ε is −9.9 + 34i along a, 18 + 40i along b and 12 + 39i along c.", "The remaining notes are on the crystal's structure and ground state.", "The crystal's relaxation began in space group P4_2/mnm with 6 atoms in the primitive cell, and didn't keep that symmetry.", "Another structure of this formula, a measured one (COD 1528414) in space group Pnnm, lies 7 meV per atom below the crystal."]}, "run_times": {"this_property": ["r²SCAN single point with independent-particle optics (6 atoms, 1,536 k-points, 768-point k-mesh for the optics, 81 bands, k·p interpolation between the k-points, spin-polarised): 2.0 min on 4 vCPUs (AMD EPYC)."]}}